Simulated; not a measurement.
{"formula": "C4H4CdN4O6", "space_group": "P2_1/c", "property": "surface energy and band edges", "of": {"face": "(1 0 0)", "termination": "half a plane of O, with N at 1.13 Å, O at 1.57 Å, O at 1.92 Å, O at 2.29 Å, H at 2.46 Å, H at 2.57 Å, half a plane of O at 2.89 Å and H at 3.03 Å beneath it as cut"}, "method": {"name": "r²SCAN+rVV10 on a slab, with HSE06 for the band edges that are marked so", "program": "dft", "known_error": "In our tests on ten faces, ionisation energies were on average 0.4 eV off in HSE06 and 0.8 in r²SCAN, and up to 1.1 and 1.7 too low (MgO), and seven faces' affinities 0.3 and 0.4 eV off on average, and up to 0.9 and 1.2; the surface energy is untested."}, "notes": ["The band edges are the crystal's own, and leave out the face's states in the gap.", "Layers, chains or molecules can stay where the learned potential left them, with forces under the limit, so the outer atoms' moves are unsure.", "The cut isn't flat, but goes round some atoms.", "The cut breaks no bond between nearest neighbours.", "The slab is bare and stoichiometric. A learned potential (PET-OMat) chose its cut and starting positions, from which r²SCAN+rVV10 relaxed it, with its middle held. A reconstruction may have been missed.", "The remaining notes are on the crystal's structure and ground state.", "The gap in r²SCAN+rVV10 is typically 20 to 30% too narrow, by our tests."], "caution": "Some of these results are doubtful; see the notes after them.", "values": {"surface_energy_J_per_m2": 0.19, "cleavage_energy_meV_per_A2": 24.2, "ionisation_energy_eV": 7.69, "electron_affinity_eV": 4.82, "ionisation_energy_hse06_eV": 8.64, "electron_affinity_hse06_eV": 4.37, "gap_at_face_eV": 2.43, "filled_surface_states_above_valence_top_eV": 0.44, "tensile_surface_stress_averaged_over_directions_N_per_m": 0.0, "outer_atoms_move_out_from_slab_middle_A": {"O": -0.79}}, "structure": {"cell": {"a": 7.049, "b": 9.264, "c": 14.266, "beta": 118.25}, "sites": [["Cd", "4e", 0.1423, 0.0656, 0.2844], ["C", "4e", 0.1212, 0.0534, 0.5976], ["C", "4e", 0.1335, 0.0357, 0.9619], ["C", "4e", 0.1739, 0.0756, 0.5165], ["C", "4e", 0.1836, 0.0659, 0.0663], ["O", "4e", 0.023, 0.7025, 0.7494], ["O", "4e", 0.2657, 0.6287, 0.3101], ["O", "4e", 0.2695, 0.7446, 0.5905], ["O", "4e", 0.3615, 0.6458, 0.8255], ["O", "4e", 0.4218, 0.1937, 0.278], ["O", "4e", 0.4778, 0.1683, 0.4398], ["N", "4e", 0.0495, 0.0303, 0.1043], ["N", "4e", 0.0531, 0.0222, 0.4191], ["N", "4e", 0.2211, 0.7412, 0.7959], ["N", "4e", 0.4521, 0.7075, 0.1228], ["H", "4e", 0.2217, 0.0972, 0.6762], ["H", "4e", 0.2431, 0.0652, 0.9316], ["H", "4e", 0.3165, 0.1354, 0.5311], ["H", "4e", 0.3346, 0.1172, 0.12]], "relaxed_in": "r²SCAN+rVV10", "starting_structure": "a measured one from the Crystallography Open Database", "slab": {"atoms": 228, "thickness_A": 18.6, "surface_cell": {"a": 9.26, "b": 14.27, "gamma": 90.0}}}, "ground_state": {"method": "r²SCAN+rVV10", "program": "dft", "energy_above_hull_meV_per_atom": 601, "magnetic_order": "none"}, "notes_on_the_results": {"notes": ["Relaxing moves O atoms by up to 1.4 Å, so the values are of a face that has rearranged, and may no longer end as it was cut."]}, "run_times": {"this_property": ["The learned potential PET-OMat, first guess at the structure, which DFT may not use (76 atoms): 34 s on 4 vCPUs (Intel Xeon).", "The learned potential PET-OMat, screening and relaxations of candidate slabs, 5 runs: from 14 s (at most 128 atoms) to 16 min (at most 200 atoms, 6 faces) on 16 vCPUs, summing to 35 min.", "r²SCAN+rVV10 relaxation in a fixed cell, 7 runs (cell with vacuum): from 84 s (76 atoms, 6 k-points, 12 steps) to 7.9 min (152 atoms, 6 k-points, 21 steps) on 16 vCPUs, summing to 25 min.", "r²SCAN+rVV10 single point, 13 runs: from 9 s (76 atoms, 18 k-points) to 3.4 min (228 atoms, 6 k-points, cell with vacuum) on 16 vCPUs, summing to 11 min.", "r²SCAN+rVV10 single point with band energies, 5 runs: from 7 s (76 atoms, 12 k-points, bands at 1 k-point) to 5.3 min (228 atoms, 6 k-points, bands at 17 k-points, cell with vacuum) on 16 vCPUs, summing to 12 min.", "HSE06 single point with band energies (76 atoms, 12 k-points, bands at 4 k-points): 77 s on 32 vCPUs (Intel Xeon).", "HSE06 single point, 2 runs (cell with vacuum): 39 s (76 atoms, 4 k-points) and 4.2 min (152 atoms, 2 k-points) on 16 vCPUs.", "Together these used 24 vCPU-hours.", "These runs were for 4 cuts of its faces together."]}}